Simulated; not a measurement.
{"formula": "AlTaO4", "space_group": "C2/m", "property": "vacancy", "of": {"defect": "Al vacancy", "charge": 0}, "method": {"name": "r²SCAN supercell, relaxed in a fixed cell", "program": "dft", "known_error": "In 25 pure metals the vacancy's energy was 0.3 eV from the measured one on average and up to 1.1 eV off, and five vacancies other than O's in compounds with a gap were 0.2 to 1.1 eV too low; no alloy or metallic compound was checked, and of magnetic compounds only two oxides, whose O vacancies were 0.3 and 0.9 eV too high."}, "notes": ["It is in a supercell of 108 atoms that repeats every 11.3 Å.", "In the compound the chemical potential of Al is at most its element's, and wherever it is lower, the vacancy costs less by as much.", "Only the neutral defect was calculated, though in a crystal with a gap a charged one may cost less.", "The values leave out spin–orbit coupling.", "The remaining notes are on the crystal's structure and ground state.", "A real form can lie above another if it is made at high pressure or temperature. DFT can also misrank two forms, as r²SCAN puts rutile above anatase, and hcp Co above bcc.", "In a wide-gap oxide of Ti, V, Nb, Ta, Mo or W, the gap in r²SCAN is typically 0 to 15% below the measured edge of absorption, by our tests."], "caution": "Some of these results are doubtful; see the notes after them.", "structure": {"cell": {"a": 12.131, "b": 3.779, "c": 6.457, "beta": 107.69}, "sites": [["Al", "4i", 0.2009, 0, 0.3208], ["Ta", "4i", 0.1057, 0, 0.7334], ["O", "4i", 0.0576, 0, 0.3646], ["O", "4i", 0.1413, 0, 0.026], ["O", "4i", 0.2623, 0, 0.642], ["O", "4i", 0.3585, 0, 0.2974]], "relaxed_in": "r²SCAN", "starting_structure": "a measured one from the Crystallography Open Database"}, "values": {"formation_energy_with_its_atom_put_in_its_element_eV": 13.51, "the_same_with_no_atom_moved_eV": 15.05, "element_as": "fcc Al (space group Fm-3m)", "change_of_net_moment_muB": 1.0}, "ground_state": {"method": "r²SCAN", "program": "dft", "energy_above_hull_meV_per_atom": 7, "magnetic_order": "none"}, "notes_on_the_results": {"notes": ["Relaxing moves the nearest atoms: 6 O by between 0.14 Å inwards and 0.21 Å outwards. That counts only the distance from the site, and the whole move is up to 0.93 Å. The distances that shorten by 0.4 Å or more, to under 3.6 Å, are 1 O–O from 2.68 to 1.41 Å, 1 O–Ta from 3.77 to 3.10 Å and 1 O–Ta from 4.29 to 3.29 Å.", "The crystal's gap in r²SCAN is 4.67 eV, and the vacancy leaves 1.0 electrons in it, about 0.3 eV above the valence band, and 1.0 empty states in it, about 0.5 eV above the valence band, and 2.0 empty states in it, about 3.9 eV above the valence band. Further empty levels lie down to about 0.2 eV under the conduction band, and further filled levels lie up to about 0.2 eV above the valence band.", "Many real oxides, nitrides and halides trap a hole on one or two anions beside a cation's vacancy, and a functional without exact exchange tends to spread it. So such a vacancy's empty levels may lie much deeper in the gap, and nothing here shows that it is a shallow acceptor.", "A learned potential (PET-OMat) gave DFT its first guess. It also pushed the atoms around this vacancy to look for other minima, and the lowest that it reached in that way led DFT to the form that counts. Such a search can miss a still lower one. Four further starting structures for DFT had a new bond between two of the vacancy's anions. Those gave no clearly lower form. Also relaxed: the same site from its first guess, 0.42 eV higher (its largest move is O's 0.27 Å); the same site from a starting structure with bonded anions, 0.54 eV higher (its largest move is O's 1.35 Å, its shortest new contact is O–O at 1.38 Å and its highest filled level lies about 0.3 eV above the valence band); the same site from a starting structure with bonded anions, 0.72 eV higher (its largest move is O's 1.25 Å, its shortest new contact is O–O at 1.39 Å and its highest filled level lies about 0.5 eV above the valence band); the same site from a starting structure with bonded anions, 1.14 eV higher.", "The remaining notes are on the crystal's structure and ground state.", "The crystal lies 7 meV per atom above another structure of this formula, a measured one (COD 9004254) in space group Pbcn."]}, "run_times": {"this_property": ["The learned potential PET-OMat, relaxations of a supercell with a vacancy (107 atoms, 1 defect position): 82 s on 16 vCPUs (Intel Xeon).", "r²SCAN relaxation in a fixed cell, 13 runs (6 k-points): from 44 s (107 atoms, 7 steps) to 3.0 min (107 atoms, spin-polarised, 11 steps) on 16 vCPUs (AMD EPYC), summing to 21 min.", "r²SCAN single point, 15 runs (107 atoms, spin-polarised): from 50 s (6 k-points) to 2.0 min (16 k-points) on 16 vCPUs (AMD EPYC), summing to 16 min.", "r²SCAN single point, 2 runs (12 atoms): 7 s (144 k-points) and 8 s (54 k-points) on 4 vCPUs (AMD EPYC).", "Together these used 10 vCPU-hours.", "Its runs, timed or not, include those on the perfect crystal, but not any shared ones behind its element's energy."]}}